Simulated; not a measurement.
{"formula": "Cu3AsSe4", "space_group": "Pmn2_1", "property": "band gap", "method": {"name": "HSE06, without phonons or spin–orbit coupling, but for the values that name the coupling", "program": "dft", "known_error": "In our tests on 80 compounds of Cu or Ag, HSE06 missed the measured gap by 0.35 eV on average, and was usually too narrow."}, "notes": ["The change that spin–orbit coupling makes to the gap is from HSE06 made self-consistent with it.", "The remaining notes are on the crystal's structure and ground state.", "r²SCAN puts Cu's and Ag's filled d levels too high, so such a compound's gap is typically 0.6 to 1.1 eV too narrow, and can close."], "caution": "Some of these results are doubtful; see the notes after them.", "structure": {"cell": {"a": 7.813, "b": 6.764, "c": 6.46}, "sites": [["Cu", "2a", 0, 0.1611, 0], ["Cu", "4b", 0.2488, 0.3274, 0.493], ["As", "2a", 0, 0.8319, 0.4982], ["Se", "2a", 0, 0.1662, 0.6277], ["Se", "2a", 0, 0.8267, 0.1218], ["Se", "4b", 0.2468, 0.3404, 0.1235]], "relaxed_in": "r²SCAN", "starting_structure": "a calculated one from the Open Quantum Materials Database"}, "values": {"band_gap_eV": 0.15, "gap_type": "direct", "valence_top_at": "Γ", "conduction_bottom_at": "Γ", "least_direct_gap_eV": 0.15, "band_gap_with_spin_orbit_eV": 0.08, "least_direct_gap_with_spin_orbit_eV": 0.08}, "measured": ["Measured on Cu3AsSe4 (I-42m): band gap 0.88 eV (298 K)."], "ground_state": {"method": "r²SCAN", "program": "dft", "energy_above_hull_meV_per_atom": 8, "band_gap_eV": 0.0, "magnetic_order": "none"}, "notes_on_the_results": {"notes": ["In so narrow a gap the coupling may have inverted the bands, which this calculation doesn't check.", "The remaining notes are on the crystal's structure and ground state.", "The crystal lies 8 meV per atom above another structure of this formula, one from the Materials Project in space group I-42m."]}, "run_times": {"this_property": ["HSE06 single point with band energies, 8 runs (16 atoms): from 50 s (3×3×3 k-mesh, bands at 10 k-points) to 1.7 min (54 k-points, bands at 4 k-points) on 16 vCPUs (AMD EPYC), summing to 10 min.", "HSE06 single point, 2 runs (16 atoms): 39 s (3×3×3 k-mesh) and 69 s (54 k-points) on 16 vCPUs (AMD EPYC).", "r²SCAN+SOC single point with band energies (16 atoms, 96 k-points, with a search for the band edges over many further k-points): 2.0 min on 16 vCPUs (AMD EPYC).", "HSE06+SOC single point with band energies, 4 runs (16 atoms, 3×3×3 k-mesh): from 8.4 min (bands at 2 k-points) to 11 min (bands at 7 k-points) on 16 vCPUs (AMD EPYC), summing to 42 min.", "Together these used 15 vCPU-hours."]}}